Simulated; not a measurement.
{"formula": "La2Rh3IrP4", "space_group": "P-4m2", "property": "plasma frequency and Fermi velocity", "method": {"name": "r²SCAN", "program": "The DFT code and BoltzTraP2 26.3.1", "known_error": "In our tests on 28 metals, its plasma frequencies missed the measured ones by 13% in the median and were mostly too high, most of all in the magnets Fe and FeSn, at 1.7 and 2.6 times the measured."}, "notes": ["BoltzTraP2 interpolated the bands from 312 irreducible k-points. The sums over the Fermi surface are at 300 K, without spin–orbit coupling. The plasma frequency is Drude's, unscreened. All electrons are taken to have one mean free path λ, which isn't calculated. Correlations that make electrons heavier are left out."], "values": {"plasma_frequency_eV": 3.18, "rms_fermi_velocity_1e5_m_per_s": 3.56, "resistivity_times_mean_free_path_1e-16_ohm_m2": 20.0, "lowest_plasma_frequency_eV": 1.9, "highest_plasma_frequency_eV": 3.65, "resistivity_times_mean_free_path_along_best_axis_1e-16_ohm_m2": 15.6, "resistivity_times_mean_free_path_along_worst_axis_1e-16_ohm_m2": 45.7}, "structure": {"cell": {"a": 4.185, "c": 9.661}, "sites": [["La", "2g", 0, 0.5, 0.2586], ["Rh", "1a", 0, 0, 0], ["Rh", "2g", 0, 0.5, 0.6103], ["Ir", "1b", 0.5, 0.5, 0], ["P", "1c", 0.5, 0.5, 0.5], ["P", "1d", 0, 0, 0.5], ["P", "2g", 0, 0.5, 0.8627]], "relaxed_in": "r²SCAN", "starting_structure": "a calculated one from the Alexandria database"}, "ground_state": {"method": "r²SCAN", "program": "dft", "energy_above_hull_meV_per_atom": 25, "magnetic_order": "none"}, "notes_on_the_results": {"notes": ["The plasma frequency is 3.65 eV in the ab plane and 1.90 along c, with a root mean square of 3.18. On their own k-mesh, these sums have 0.52 states per eV and atom at the Fermi level.", "The resistivity times λ is 15.6 × 10⁻¹⁶ Ω m² in the ab plane and 45.7 along c, with a harmonic mean of 20.0."]}, "run_times": {"this_property": ["r²SCAN single point with band energies (10 atoms, 256 k-points, bands at 56 k-points): 28 s on 4 vCPUs (AMD EPYC).", "r²SCAN single point with band energies, 4 runs (10 atoms, 256 k-points): from 11 s (bands at 126 k-points) to 19 s (bands at 320 k-points) on 16 vCPUs (AMD EPYC), summing to 65 s.", "BoltzTraP2, band interpolation and Boltzmann transport, 3 runs (10 atoms, 6 bands): from 4 s (56 irreducible k-points) to 6 s (312 irreducible k-points) on 4 vCPUs (AMD EPYC), summing to 15 s.", "Together these used 20 vCPU-minutes."]}}